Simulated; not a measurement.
{"formula": "Eu3GaP3", "space_group": "Cmce", "property": "magnetic ground state among collinear orders", "method": {"name": "r²SCAN+rVV10", "program": "dft", "known_error": "On compounds whose moments are Eu's in our tests, it told rightly whether a magnet has a net moment or is an antiferromagnet in 40 of 65, gave a net moment to 25 of the 51 antiferromagnets, and gave moments to all 6 that have no magnetic order. Its competing phases and elements may have used any of our builds. Put on one zero, their energies agreed within 0.13 meV per atom in nine of ten, but about one magnetic run in fifty ended in another state."}, "notes": ["The moments are spins alone, and a site's is that within a sphere whose radius is about 0.4 of its atom's shortest bond.", "A label such as Eu1 counts that element's sites, in the structure's order.", "The polarisation is averaged over about 0.1 eV.", "r²SCAN can make the volume of a compound of divalent Eu 5% too small."], "caution": "Some of these results are doubtful; see the notes after them.", "structure": {"cell": {"a": 18.212, "b": 6.179, "c": 12.072}, "sites": [["Eu", "8f", 0, 0.1836, 0.1472], ["Eu", "16g", 0.1759, 0.1952, 0.8678], ["Ga", "8d", 0.4129, 0, 0], ["P", "8f", 0, 0.2129, 0.3929], ["P", "16g", 0.1616, 0.2144, 0.6216]], "relaxed_in": "r²SCAN+rVV10", "starting_structure": "a measured one from the Crystallography Open Database"}, "values": {"magnetic_order": "ferromagnetic", "kind_of_order_is_decided_in_this_method": true, "net_moment_μB_per_formula_unit": 20.96, "magnetisation_T": 1.44, "site_moments_μB": {"Eu1": 6.76, "Eu2": 6.76, "P1": -0.05, "P2": -0.07}, "spin_polarisation_at_fermi_level_percent": 88, "list_of_orders": [{"order": "parallel spins", "energy_meV_per_magnetic_atom": 0}, {"order": "spins opposed in all of the Eu2–Eu2 pairs at 3.92 Å, none of the Eu1–Eu1 pairs at 3.96 Å, none of the Eu1–Eu2 pairs at 3.97 Å and none of the Eu2–Eu2 pairs at 4.00 Å", "energy_meV_per_magnetic_atom": 14.2}, {"order": "spins opposed in 1/4 of the Eu2–Eu2 pairs at 3.92 Å, 1/4 of the Eu1–Eu1 pairs at 3.96 Å, 1/4 of the Eu1–Eu2 pairs at 3.97 Å and 1/4 of the Eu2–Eu2 pairs at 4.00 Å", "energy_meV_per_magnetic_atom": 14.8}]}, "ground_state": {"method": "r²SCAN+rVV10", "program": "dft", "energy_above_hull_meV_per_atom": 0}, "notes_on_the_results": {"notes": ["By their coarse meshes of k-points, the list's energies can be several meV off.", "Its volume ends 6% smaller than in the measured structure from which it began, which is beyond the usual error.", "This is the lowest state found from 20 collinear starts. The list's distances and energies, per Eu, are from rougher runs with fewer k-points, on the structure relaxed from parallel spins. With the two compared states relaxed and with the full k-points, the best other state lies 13.7 meV per Eu higher. The list leaves out further states, from +15.4 up.", "It isn't a half-metal: the minority spin has a gap of 0.93 eV, but the Fermi level lies 0.19 eV above it. r²SCAN puts europium's filled 4f states too high, which often closes a gap, and then makes its magnetic order and spin polarisation unreliable. In that functional the crystal's electrons nearly fill whole bands, so the real one may well be a semiconductor.", "r²SCAN+rVV10 can choose the wrong magnetic order in a metal."]}}